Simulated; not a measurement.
{"formula": "TlAlF4", "space_group": "C2/c", "property": "spin–orbit splittings at the band edges", "method": {"name": "r²SCAN with spin–orbit coupling", "program": "dft", "known_error": "In our tests on 11 semiconductors with no atom heavier than tellurium, r²SCAN's split-off energies were typically 5% under the measured ones (in Carrier and Wei, arXiv:cond-mat/0403409), while its gaps are usually too narrow, and its spin splittings have had only one test against measurement (Sakano et al., arXiv:1205.3005)."}, "notes": ["The bands, and so the gap, were made self-consistent with spin–orbit coupling, with no atom moved.", "The crystal has an inversion, which with time reversal keeps every level twofold, so no band's spins are split.", "Coordinates of k are in the reciprocal axes of the conventional cell.", "The remaining notes are on the crystal's structure and ground state.", "Without spin–orbit coupling, the gap in r²SCAN of a halide of Tl or Pb is typically about 10% too narrow.", "With spin–orbit coupling a gap in r²SCAN is usually too narrow, so it needn't be nearer the real one than the gap without."], "structure": {"cell": {"a": 13.588, "b": 5.071, "c": 5.097, "beta": 111.46}, "sites": [["Tl", "4e", 0, 0.2383, 0.25], ["Al", "4c", 0.25, 0.25, 0], ["F", "8f", 0.1126, 0.3133, 0.8568], ["F", "8f", 0.2291, 0.0375, 0.2662]], "relaxed_in": "r²SCAN", "starting_structure": "a calculated one from the Materials Project"}, "values": {"r²SCAN_gap_without_the_coupling_eV": 4.93, "r²SCAN_gap_with_the_coupling_eV": 4.67, "valence_top_at": "near k = (0.31, 0.44, −0.37)", "conduction_bottom_at": "near k = (0.43, 0.53, −0.45)", "valence_spin_splitting_meV": 0, "valence_spin_splitting_coefficient_α_eV_Å": 0, "conduction_spin_splitting_meV": 0, "conduction_spin_splitting_coefficient_α_eV_Å": 0}, "ground_state": {"method": "r²SCAN", "program": "dft", "energy_above_hull_meV_per_atom": 0, "magnetic_order": "none"}, "notes_on_the_results": {"notes": ["Without the coupling, neither edge is a threefold level that lies clear of the other bands, so no split-off energy is given."]}, "run_times": {"this_property": ["r²SCAN+SOC single point with band energies (12 atoms, 60 k-points, with a search for the band edges over many further k-points): 9 s on 16 vCPUs (AMD EPYC)."]}}